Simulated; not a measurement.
{"series": "Ions by the loss of H from MH(NMe2)2, in the gas", "what_changes": "the central atom, M", "about": "These values are gathered from the members' own records, and the series may have further members that aren't given here. A pair of members is compared in the methods that have both. The methods disagree on it if two put it in opposite orders, each by more than any stated margin, and it's otherwise too close to tell if one is within that margin. Signs are counted likewise. A percentage is null where the mean size is within the margin. Agreement between methods doesn't show that they're right.", "quantities": [{"quantity": "the threshold at 0 K of dissociative attachment, with the electron on what is lost, in eV", "methods_and_checks": ["A threshold is the least energy that an electron has to bring for the parts at rest, with no barrier or resonance calculated, and a negative one means that the step gives out energy. Single points in PySCF, in a triple-zeta basis with diffuse functions (quadruple zeta for CCSD(T)), on ωB97X-D3(BJ) structures, with a shared spin–orbit shift and, unless the value is vertical, zero-point energy. A member may never have been made. Each ion has the lowest form that any start reached. Other isomers weren't searched for, and may lie lower. Thresholds of attachment aren't checked against measurements."], "members": [{"member": "e⁻ + ScH(NMe2)2 → Sc(NMe2)2 + H⁻", "ωB97M-V": 2.52, "PBE0-D3(BJ)": 2.46, "r²SCAN-D4": 2.42, "B2GP-PLYP-D3(BJ)": 2.62, "CCSD(T)": 2.49}, {"member": "e⁻ + YH(NMe2)2 → Y(NMe2)2 + H⁻", "ωB97M-V": 2.4, "PBE0-D3(BJ)": 2.32, "r²SCAN-D4": 2.27, "B2GP-PLYP-D3(BJ)": 2.45, "CCSD(T)": 2.32}, {"member": "e⁻ + LaH(NMe2)2 → La(NMe2)2 + H⁻", "ωB97M-V": 2.25, "PBE0-D3(BJ)": 2.19, "r²SCAN-D4": 2.13, "B2GP-PLYP-D3(BJ)": 2.27, "CCSD(T)": 2.12}, {"member": "e⁻ + HfH(NMe2)2 → Hf(NMe2)2 + H⁻", "ωB97M-V": 2.18, "PBE0-D3(BJ)": 2.46, "r²SCAN-D4": 2.65, "B2GP-PLYP-D3(BJ)": 2.4, "CCSD(T)": 2.1}, {"member": "e⁻ + BH(NMe2)2 → B(NMe2)2 + H⁻", "ωB97M-V": 3.8, "PBE0-D3(BJ)": 3.73, "r²SCAN-D4": 3.59, "B2GP-PLYP-D3(BJ)": 3.92, "CCSD(T)": 3.78}, {"member": "e⁻ + AlH(NMe2)2 → Al(NMe2)2 + H⁻", "ωB97M-V": 3.05, "PBE0-D3(BJ)": 2.92, "r²SCAN-D4": 2.83, "B2GP-PLYP-D3(BJ)": 3.13, "CCSD(T)": 2.99}, {"member": "e⁻ + GaH(NMe2)2 → Ga(NMe2)2 + H⁻", "ωB97M-V": 2.74, "PBE0-D3(BJ)": 2.76, "r²SCAN-D4": 2.66, "B2GP-PLYP-D3(BJ)": 2.92, "CCSD(T)": 2.8}, {"member": "e⁻ + InH(NMe2)2 → In(NMe2)2 + H⁻", "ωB97M-V": 2.26, "PBE0-D3(BJ)": 2.21, "r²SCAN-D4": 2.03, "B2GP-PLYP-D3(BJ)": 2.35, "CCSD(T)": 2.25}, {"member": "e⁻ + SiH(NMe2)2 → Si(NMe2)2 + H⁻", "ωB97M-V": 0.97, "PBE0-D3(BJ)": 1.34, "r²SCAN-D4": 1.37, "B2GP-PLYP-D3(BJ)": 1.32, "CCSD(T)": 1.1}, {"member": "e⁻ + GeH(NMe2)2 → Ge(NMe2)2 + H⁻", "ωB97M-V": 0.5, "PBE0-D3(BJ)": 0.76, "r²SCAN-D4": 0.76, "B2GP-PLYP-D3(BJ)": 0.73, "CCSD(T)": 0.56}, {"member": "e⁻ + SnH(NMe2)2 → Sn(NMe2)2 + H⁻", "ωB97M-V": 0.41, "PBE0-D3(BJ)": 0.61, "r²SCAN-D4": 0.62, "B2GP-PLYP-D3(BJ)": 0.52, "CCSD(T)": 0.39}], "agreement": {"margin": 0.05, "all methods": {"on_each_member's_sign": {"agree": 11, "disagree": 0}, "on_each_pair's_order": {"agree": 49, "disagree": 5, "too_close_to_tell": 1}}, "PBE0-D3(BJ) against ωB97M-V": {"on_each_member's_sign": {"agree": 11, "disagree": 0}, "on_each_pair's_order": {"agree": 50, "disagree": 3, "too_close_to_tell": 2}, "mean_difference": 0.0618, "mean_absolute_difference_as_percent_of_the_mean_size": 6.8, "mean_absolute_difference_in_changes_between_members_as_percent_of_their_mean_size": 16.6}, "r²SCAN-D4 against ωB97M-V": {"on_each_member's_sign": {"agree": 11, "disagree": 0}, "on_each_pair's_order": {"agree": 49, "disagree": 4, "too_close_to_tell": 2}, "mean_difference": 0.0227, "mean_absolute_difference_as_percent_of_the_mean_size": 10.5, "mean_absolute_difference_in_changes_between_members_as_percent_of_their_mean_size": 24.4}, "B2GP-PLYP-D3(BJ) against ωB97M-V": {"on_each_member's_sign": {"agree": 11, "disagree": 0}, "on_each_pair's_order": {"agree": 51, "disagree": 1, "too_close_to_tell": 3}, "mean_difference": 0.141, "mean_absolute_difference_as_percent_of_the_mean_size": 6.7, "mean_absolute_difference_in_changes_between_members_as_percent_of_their_mean_size": 9.0}, "CCSD(T) against ωB97M-V": {"on_each_member's_sign": {"agree": 11, "disagree": 0}, "on_each_pair's_order": {"agree": 53, "disagree": 0, "too_close_to_tell": 2}, "mean_difference": -0.0164, "mean_absolute_difference_as_percent_of_the_mean_size": 2.9, "mean_absolute_difference_in_changes_between_members_as_percent_of_their_mean_size": 7.2}}}, {"quantity": "the threshold at 0 K of dissociative ionisation, in eV", "methods_and_checks": ["A threshold is the least energy that an electron has to bring for the parts at rest, with no barrier or resonance calculated, and a negative one means that the step gives out energy. Single points in PySCF, in a triple-zeta basis with diffuse functions (quadruple zeta for CCSD(T)), on ωB97X-D3(BJ) structures, with a shared spin–orbit shift and, unless the value is vertical, zero-point energy. A member may never have been made. Each ion has the lowest form that any start reached. Other isomers weren't searched for, and may lie lower. The check that follows covers only the members that are marked as within it. On 16 measured thresholds of dissociative ionisation (of halomethanes, three hydrides and three carbonyls), ωB97M-V is off by a mean of 0.25 eV (2.1%), which passes the limit of 3% that was set beforehand, as do its trends."], "members": [{"member": "e⁻ + ScH(NMe2)2 → Sc(NMe2)2⁺ + H + 2 e⁻", "ωB97M-V": 8.54, "PBE0-D3(BJ)": 8.34, "r²SCAN-D4": 8.31, "B2GP-PLYP-D3(BJ)": 8.43, "CCSD(T)": 8.59}, {"member": "e⁻ + YH(NMe2)2 → Y(NMe2)2⁺ + H + 2 e⁻", "ωB97M-V": 8.28, "PBE0-D3(BJ)": 8.08, "r²SCAN-D4": 8.08, "B2GP-PLYP-D3(BJ)": 8.13, "CCSD(T)": 8.27}, {"member": "e⁻ + LaH(NMe2)2 → La(NMe2)2⁺ + H + 2 e⁻", "ωB97M-V": 7.55, "PBE0-D3(BJ)": 7.4, "r²SCAN-D4": 7.41, "B2GP-PLYP-D3(BJ)": 7.39, "CCSD(T)": 7.48}, {"member": "e⁻ + HfH(NMe2)2 → Hf(NMe2)2⁺ + H + 2 e⁻", "ωB97M-V": 8.82, "PBE0-D3(BJ)": 8.65, "r²SCAN-D4": 8.77, "B2GP-PLYP-D3(BJ)": 8.62, "CCSD(T)": 8.77}, {"member": "e⁻ + BH(NMe2)2 → B(NMe2)2⁺ + H + 2 e⁻", "ωB97M-V": 9.38, "PBE0-D3(BJ)": 9.32, "r²SCAN-D4": 9.36, "B2GP-PLYP-D3(BJ)": 9.28, "CCSD(T)": 9.44}, {"member": "e⁻ + AlH(NMe2)2 → Al(NMe2)2⁺ + H + 2 e⁻", "ωB97M-V": 9.95, "PBE0-D3(BJ)": 9.87, "r²SCAN-D4": 9.94, "B2GP-PLYP-D3(BJ)": 9.84, "CCSD(T)": 9.98}, {"member": "e⁻ + GaH(NMe2)2 → Ga(NMe2)2⁺ + H + 2 e⁻", "ωB97M-V": 9.7, "PBE0-D3(BJ)": 9.57, "r²SCAN-D4": 9.66, "B2GP-PLYP-D3(BJ)": 9.56, "CCSD(T)": 9.71}, {"member": "e⁻ + InH(NMe2)2 → In(NMe2)2⁺ + H + 2 e⁻", "note": "The methods disagree on the spin of In(NMe2)2⁺: the triplet is lower in r²SCAN-D4, by up to 0.07 eV. The relaxed In(NMe2)2⁺ is taken as the singlet in every method.", "ωB97M-V": 9.39, "PBE0-D3(BJ)": 9.2, "r²SCAN-D4": 9.26, "B2GP-PLYP-D3(BJ)": 9.18, "CCSD(T)": 9.35}, {"member": "e⁻ + SiH(NMe2)2 → Si(NMe2)2⁺ + H + 2 e⁻", "ωB97M-V": 9.29, "PBE0-D3(BJ)": 9.27, "r²SCAN-D4": 9.28, "B2GP-PLYP-D3(BJ)": 9.21, "CCSD(T)": 9.35}, {"member": "e⁻ + GeH(NMe2)2 → Ge(NMe2)2⁺ + H + 2 e⁻", "ωB97M-V": 8.62, "PBE0-D3(BJ)": 8.55, "r²SCAN-D4": 8.56, "B2GP-PLYP-D3(BJ)": 8.56, "CCSD(T)": 8.71}, {"member": "e⁻ + SnH(NMe2)2 → Sn(NMe2)2⁺ + H + 2 e⁻", "ωB97M-V": 8.29, "PBE0-D3(BJ)": 8.15, "r²SCAN-D4": 8.19, "B2GP-PLYP-D3(BJ)": 8.09, "CCSD(T)": 8.28}], "agreement": {"margin": 0.05, "all methods": {"on_each_member's_sign": {"agree": 11, "disagree": 0}, "on_each_pair's_order": {"agree": 51, "disagree": 1, "too_close_to_tell": 3}}, "PBE0-D3(BJ) against ωB97M-V": {"on_each_member's_sign": {"agree": 11, "disagree": 0}, "on_each_pair's_order": {"agree": 51, "disagree": 1, "too_close_to_tell": 3}, "mean_difference": -0.128, "mean_absolute_difference_as_percent_of_the_mean_size": 1.4, "mean_absolute_difference_in_changes_between_members_as_percent_of_their_mean_size": 8.7}, "r²SCAN-D4 against ωB97M-V": {"on_each_member's_sign": {"agree": 11, "disagree": 0}, "on_each_pair's_order": {"agree": 52, "disagree": 0, "too_close_to_tell": 3}, "mean_difference": -0.09, "mean_absolute_difference_as_percent_of_the_mean_size": 1.0, "mean_absolute_difference_in_changes_between_members_as_percent_of_their_mean_size": 10.5}, "B2GP-PLYP-D3(BJ) against ωB97M-V": {"on_each_member's_sign": {"agree": 11, "disagree": 0}, "on_each_pair's_order": {"agree": 52, "disagree": 0, "too_close_to_tell": 3}, "mean_difference": -0.138, "mean_absolute_difference_as_percent_of_the_mean_size": 1.6, "mean_absolute_difference_in_changes_between_members_as_percent_of_their_mean_size": 7.2}, "CCSD(T) against ωB97M-V": {"on_each_member's_sign": {"agree": 11, "disagree": 0}, "on_each_pair's_order": {"agree": 52, "disagree": 0, "too_close_to_tell": 3}, "mean_difference": 0.0109, "mean_absolute_difference_as_percent_of_the_mean_size": 0.5, "mean_absolute_difference_in_changes_between_members_as_percent_of_their_mean_size": 7.3}}}, {"quantity": "the threshold at 0 K of dissociative attachment, with the electron on what remains, in eV", "methods_and_checks": ["A threshold is the least energy that an electron has to bring for the parts at rest, with no barrier or resonance calculated, and a negative one means that the step gives out energy. Single points in PySCF, in a triple-zeta basis with diffuse functions (quadruple zeta for CCSD(T)), on ωB97X-D3(BJ) structures, with a shared spin–orbit shift and, unless the value is vertical, zero-point energy. A member may never have been made. Each ion has the lowest form that any start reached. Other isomers weren't searched for, and may lie lower. Thresholds of attachment aren't checked against measurements."], "members": [{"member": "e⁻ + ScH(NMe2)2 → Sc(NMe2)2⁻ + H", "ωB97M-V": 2.66, "PBE0-D3(BJ)": 2.56, "r²SCAN-D4": 2.66, "B2GP-PLYP-D3(BJ)": 2.56, "CCSD(T)": 2.41}, {"member": "e⁻ + YH(NMe2)2 → Y(NMe2)2⁻ + H", "ωB97M-V": 2.4, "PBE0-D3(BJ)": 2.29, "r²SCAN-D4": 2.37, "B2GP-PLYP-D3(BJ)": 2.27, "CCSD(T)": 2.13}, {"member": "e⁻ + LaH(NMe2)2 → La(NMe2)2⁻ + H", "ωB97M-V": 2.41, "PBE0-D3(BJ)": 2.26, "r²SCAN-D4": 2.37, "B2GP-PLYP-D3(BJ)": 2.21, "CCSD(T)": 2.1}, {"member": "e⁻ + HfH(NMe2)2 → Hf(NMe2)2⁻ + H", "ωB97M-V": 3.03, "PBE0-D3(BJ)": 2.96, "r²SCAN-D4": 3.08, "B2GP-PLYP-D3(BJ)": 2.96, "CCSD(T)": 2.88}, {"member": "e⁻ + BH(NMe2)2 → B(NMe2)2⁻ + H", "ωB97M-V": 4.58, "PBE0-D3(BJ)": 4.54, "r²SCAN-D4": 4.5, "B2GP-PLYP-D3(BJ)": 4.6, "CCSD(T)": 4.5}, {"member": "e⁻ + AlH(NMe2)2 → Al(NMe2)2⁻ + H", "ωB97M-V": 2.53, "PBE0-D3(BJ)": 2.41, "r²SCAN-D4": 2.47, "B2GP-PLYP-D3(BJ)": 2.56, "CCSD(T)": 2.49}, {"member": "e⁻ + GaH(NMe2)2 → Ga(NMe2)2⁻ + H", "ωB97M-V": 1.81, "PBE0-D3(BJ)": 1.78, "r²SCAN-D4": 1.77, "B2GP-PLYP-D3(BJ)": 1.85, "CCSD(T)": 1.87}, {"member": "e⁻ + InH(NMe2)2 → In(NMe2)2⁻ + H", "ωB97M-V": 0.97, "PBE0-D3(BJ)": 0.88, "r²SCAN-D4": 0.82, "B2GP-PLYP-D3(BJ)": 0.86, "CCSD(T)": 0.92}, {"member": "e⁻ + GeH(NMe2)2 → Ge(NMe2)2⁻ + H", "ωB97M-V": 1.24, "PBE0-D3(BJ)": 1.23, "r²SCAN-D4": 1.26, "B2GP-PLYP-D3(BJ)": 1.24, "CCSD(T)": 1.24}, {"member": "e⁻ + SnH(NMe2)2 → Sn(NMe2)2⁻ + H", "ωB97M-V": 0.71, "PBE0-D3(BJ)": 0.68, "r²SCAN-D4": 0.75, "B2GP-PLYP-D3(BJ)": 0.63, "CCSD(T)": 0.66}], "agreement": {"margin": 0.05, "all methods": {"on_each_member's_sign": {"agree": 10, "disagree": 0}, "on_each_pair's_order": {"agree": 43, "disagree": 1, "too_close_to_tell": 1}}, "PBE0-D3(BJ) against ωB97M-V": {"on_each_member's_sign": {"agree": 10, "disagree": 0}, "on_each_pair's_order": {"agree": 44, "disagree": 0, "too_close_to_tell": 1}, "mean_difference": -0.075, "mean_absolute_difference_as_percent_of_the_mean_size": 3.4, "mean_absolute_difference_in_changes_between_members_as_percent_of_their_mean_size": 4.3}, "r²SCAN-D4 against ωB97M-V": {"on_each_member's_sign": {"agree": 10, "disagree": 0}, "on_each_pair's_order": {"agree": 44, "disagree": 0, "too_close_to_tell": 1}, "mean_difference": -0.029, "mean_absolute_difference_as_percent_of_the_mean_size": 2.3, "mean_absolute_difference_in_changes_between_members_as_percent_of_their_mean_size": 5.4}, "B2GP-PLYP-D3(BJ) against ωB97M-V": {"on_each_member's_sign": {"agree": 10, "disagree": 0}, "on_each_pair's_order": {"agree": 43, "disagree": 0, "too_close_to_tell": 2}, "mean_difference": -0.06, "mean_absolute_difference_as_percent_of_the_mean_size": 3.5, "mean_absolute_difference_in_changes_between_members_as_percent_of_their_mean_size": 7.2}, "CCSD(T) against ωB97M-V": {"on_each_member's_sign": {"agree": 10, "disagree": 0}, "on_each_pair's_order": {"agree": 43, "disagree": 1, "too_close_to_tell": 1}, "mean_difference": -0.114, "mean_absolute_difference_as_percent_of_the_mean_size": 5.6, "mean_absolute_difference_in_changes_between_members_as_percent_of_their_mean_size": 11.3}}}]}